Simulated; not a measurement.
{"formula": "FeNi2", "space_group": "I4/mmm", "property": "relaxed structure and formation energy", "method": {"name": "r²SCAN", "program": "dft", "known_error": "On magnetic metals in our tests, it missed measured formation enthalpies by 0.08 eV per atom and volumes by 2% on average. Its competing phases and elements may have used any of our builds. Put on one zero, their energies agreed within 0.13 meV per atom in nine of ten, but about one magnetic run in fifty ended in another state."}, "notes": ["A learned potential took the relaxation's first steps, and DFT finished it. No distortion of lower symmetry was looked for, except any that an order of spins or orbitals brings, so the crystal may be unstable against one.", "The hull is built from a list of measured and predicted phases of these elements, in the same method. Most of those were relaxed by a learned potential and then loosely by DFT, which in a few left the potential's cell as it was.", "In our tests the cohesive energies of 22 transition metals missed by 0.4 eV per atom on average, and a compound carries its elements' errors in proportion.", "The states at the Fermi level are averaged over about 0.1 eV.", "The formation energy is relative to ferromagnetic bcc Fe and ferromagnetic fcc Ni.", "r²SCAN puts the magnetic metals Cr, Fe and Co too low in energy beside many of their compounds, so one that has been made can seem unstable, most of all where that element is among its competing phases. In our tests, the formation energies of CoSb, Co₂P, Zr₂Co, HfCo₂, FeGe, FeSi and Cr₃Si lay about 0.1 to 0.2 eV per atom above measured ones, but those of Pt's alloys with Cr or Fe (CrPt₃, FePt, FePt₃ and Fe₃Pt) lay about as far below.", "r²SCAN can give a metal moments that are too large, or that the real one lacks, and can choose the wrong order."], "values": {"formation_energy_eV_per_atom": -0.072, "energy_above_hull_meV_per_atom": 50, "cohesive_energy_eV_per_atom": 4.73, "band_gap_eV": 0.0, "states_at_fermi_level_per_eV_per_atom": 0.61, "unenhanced_sommerfeld_coefficient_mJ_per_K2_per_mol_of_atoms": 1.44, "density_g_per_cm3": 8.76, "volume_Å3_per_atom": 10.94, "magnetic_order": "ferromagnetic", "kind_of_order_is_decided_in_this_method": true, "net_moment_μB_per_formula_unit": 4.23, "dimensions_of_bonding": 3, "is_polar": false, "nearest_neighbours_Å": {"Ni–Ni": 2.47, "Fe–Ni": 2.5}, "neighbours": {"Fe": "8 Ni at 2.50 Å and 4 Fe at 2.50 Å [cuboctahedron]", "Ni": "8 Ni (4 at 2.47 and 4 at 2.50 Å) and 4 Fe at 2.50 Å [cuboctahedron]"}, "lowest_mixture_of_other_formulas": [{"formula": "FeNi3", "space_group": "Pm-3m", "share_of_atoms": 0.667, "formation_energy_eV_per_atom": -0.13, "structure_is_from": "the Materials Project"}, {"formula": "FeNi", "space_group": "P4/mmm", "share_of_atoms": 0.333, "formation_energy_eV_per_atom": -0.105, "structure_is_from": "the Materials Project"}], "energy_above_that_mixture_meV_per_atom": 50}, "measured": ["Measured on FeNi2 (awaruite, Pm-3m): density 8.1 g/cm³ (natural mineral, specific gravity, minor Co, S and SiO2).", "Measured on FeNi2 (alloy, Fm-3m): saturation moment per atom 1.444 μB (2 K, SQUID)."], "structure": {"cell": {"a": 2.501, "c": 10.496}, "sites": [["Fe", "2a", 0, 0, 0], ["Ni", "4e", 0, 0, 0.332]], "relaxed_in": "r²SCAN", "before_relaxation": {"source": "a calculated one from the Alexandria database", "space_group": "I4/mmm", "cell": {"a": 2.509, "c": 10.606}, "sites": [["Fe", "2a", 0, 0, 0], ["Ni", "4e", 0, 0, 0.334]]}}, "notes_on_the_results": {"notes": ["Another structure of this formula, one from Alexandria in space group I4_1/amd, lies 35 meV per atom below the crystal. That structure has a formation energy of −0.106 eV per atom and 10.9 Å³ per atom, and is listed with 12 atoms in its primitive cell. On its own mesh of k-points, that structure's gap is zero in r²SCAN."]}, "run_times": {"relaxation_and_ground_state": ["The learned potential PET-OMat, first guess at the structure, which DFT may not use (3 atoms): 9 s on 4 vCPUs (AMD EPYC).", "r²SCAN single point, 14 runs: from 5 s (3 atoms, 243 k-points, spin-polarised) to 25 s (12 atoms, 288 k-points, spin-polarised, light settings) on 4 vCPUs (Intel Xeon), summing to 3.2 min.", "r²SCAN single point (12 atoms, 400 k-points, spin-polarised, light settings): 49 s on 16 vCPUs (Intel Xeon).", "r²SCAN relaxation (3 atoms, 1,125 k-points, spin-polarised, 5 steps): 14 s on 4 vCPUs (Intel Xeon).", "r²SCAN relaxation, 4 runs (spin-polarised): from 6 s (6 atoms, 1,350 k-points, 5 steps) to 29 s (3 atoms, 6,561 k-points, 6 steps) on 16 vCPUs, summing to 54 s.", "r²SCAN single point with band energies (3 atoms, 6,561 k-points, bands at 544 k-points, spin-polarised): 6 s on 16 vCPUs (AMD EPYC).", "Together these used 44 vCPU-minutes."]}}